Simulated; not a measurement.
{"property": "core-level binding energies and their shifts (XPS)", "surface": "bare NiAl(110)", "species": "Al(NMe2)3 (tris(dimethylamido)aluminium), adsorbed whole. Its Al is bonded to 1 Ni of the surface; 2 of its N are each bonded to 1 Al of the surface.", "structure_from": "r²SCAN+rVV10 in our DFT code relaxed it, after a search with a learned potential. It's the lowest structure found in which the adsorbate stays whole, and its reactions, which may lead lower, weren't searched for. In that functional it lies at -2.78 eV from the clean slab and the free adsorbate.", "series": ["Core levels after adsorption of compounds of Al on bare NiAl(110), changing the ligands", "Core levels after adsorption of Al(NMe2)3 on bare silicides and aluminides, changing the compound"], "slab": "The slab was cut from the bulk crystal, with 4 atomic layers. The lowest 2 are held at the bulk's places. Here its cell has 32 Ni, 33 Al, 6 C, 3 N and 18 H in all, on 0.92 nm², which makes 1.08 of the added species per nm².", "definition": "A binding energy is the energy that takes one electron out of that atom's core shell, with the other electrons relaxed and the nuclei held, as in the main line of an X-ray photoelectron spectrum (XPS). It counts from the Fermi level. For a shift from a gas, the clean face's work function is added. A shift is this line less the other, so that a positive one is a higher binding energy. Its initial-state part is the change in the depth of the shell's Kohn–Sham level without a hole, and its final-state part is the rest, which is negative where the hole is better screened. Satellites, multiplets and vibrations are left out.", "method": "Plane-wave PAW DFT in VASP 6.6.1, in r²SCAN, RPBE and PBEsol, all on that one structure, with a cutoff of 450 eV, real-space projectors, Gaussian smearing of 0.15 eV, a Γ-centred 3×3 mesh, and the Coulomb kernel cut off across the vacuum. The PAW files are Ni, Al_GW, C, N_GW and H. Each energy is the difference of two self-consistent total energies, with and without the hole (ΔSCF). The hole is spherical and has no spin, and the rest of the core is frozen. The runs have no spin. The electron goes to the Fermi level. Our own classical correction, for a charge and its mirror image with the calculated dipole, takes out the repulsion of the hole's periodic images. Charges are Bader's, from critic2, and count the hole's own. They're only a rough guide to a shift, since a hole makes its atom's basin swell, and the border between two atoms of one element moves easily. So a species' gain of Bader electrons overstates what the hole draws from the slab, most of all where its atom is bonded to the surface. A bond here is a distance within about 0.4 Å of the sum of two covalent radii.", "scale": "The calculation gives only differences, so each functional is made to match one measured line of each element, which no shift depends on: Al 2p3/2 at 72.7 eV from the Fermi level in aluminium (as given by Preobrajenski et al., 2021); N 1s at 405.52 eV in NH3 gas (as given by Jana and Herbert, 2023); C 1s at 290.84 eV in CH4 gas (as given by Wang and Chong, 2025); Ni 2p3/2 at 852.8 eV from the Fermi level in NiAl (as given by Hsu et al., 1988).", "known_errors": "Our lab check was on faces of metals, clean and with atoms or small molecules. r²SCAN missed 19 measured shifts of the substrate's own top atoms by 0.07 eV on average, or 20% of their mean size (RPBE by 0.06 eV and PBEsol by 0.06 eV), and by 0.1 at most, and had the right sign in 15 of the 15 of 0.2 eV or more. It missed 34 binding energies by 0.20 eV on average, or 0.05% (RPBE by 0.26 eV and PBEsol by 0.27 eV), and by 0.7 at most. In a change of those from one species or surface to another it missed by 0.29 eV, or 23% of the changes' mean size. That met our own marks. It had no case like this one, with such a species on this sort of substrate, so these values' errors may be larger. The scale of Al is set in a metallic crystal, and carries over to other materials less well. On such scales r²SCAN's binding energies of gases were off from measurements by -0.1 to +0.1 eV for Sn, -1.2 to -0.3 eV for Ti, -1.1 to -0.3 eV for Cr, +0.3 to +0.4 eV for Fe and +0.2 to +0.9 eV for Co (at most 0.3%), and no other element was tested. A distance between such a line and another element's has that error too, and shifts between like compounds should be surer. On the molecules by which we chose the PAW files, r²SCAN's shifts differed on average from those of all-electron PySCF, whose whole core relaxes, by 0.15 eV for Al (6%; 6 molecules; 0.09 eV in the final-state part alone), 0.04 eV for N (1%; 8 molecules; 0.02 eV in the final-state part alone), 0.05 eV for C (1%; 10 molecules; 0.03 eV in the final-state part alone) and 0.08 eV for Ni (8%; 3 molecules; 0.23 eV in the final-state part alone). In tests on Al, Cu or Ru, a line moved by 0.02 eV on average and 0.07 at most with the holes twice as far apart, at the same coverage (6 holes, in PBEsol); by 0.01 eV on average and 0.02 at most with a finer k-mesh (6 holes, in PBEsol); by 0.04 eV on average and 0.14 at most with a cutoff of 600 eV and exact projectors (6 holes, in r²SCAN). At the top of a tall species the holes' distance moved one by 0.11 eV. No thicker slab of a metal was tested. No shift of a surface species from a free molecule was checked against measurements, and such a one also has the error of the face's vacuum level. The lines are for this coverage, and include the field of the species in the other cells. In three PBEsol tests outside metals, a quarter of the coverage moved a line by 0.14 to 0.37 eV, or 14 to 27% of the species' change to the vacuum level. A line also depends on its structure: bonds 0.02 Å shorter moved one molecule's Hf 4f by 0.22 eV.", "substrate": {"about": "Its own lines are of a hole in a supercell of 128 atoms of the bulk crystal, at the slab's calculated lattice. The scales' crystals have lattices of their own, so even a pure metal's line can differ a little from the one that sets its scale.", "binding_energy_eV": {"Ni 2p3/2": {"r²SCAN": 852.87, "RPBE": 852.87, "PBEsol": 852.87}, "Al 2p3/2": {"r²SCAN": 72.42, "RPBE": 72.48, "PBEsol": 72.46}}, "clean_face's_work_function_eV": {"r²SCAN": 4.83, "RPBE": 4.62, "PBEsol": 4.81}, "work_function_with_the_species_in_r²SCAN_eV": 3.79}, "lines": [{"line": "Al 2p3/2", "atom": "Al1", "which_is": "Al in Al(NMe2)3, bonded to 3 N, and to Ni of the surface", "atoms_like_it_with_itself": 1, "bond_lengths_ang": {"N": [1.81, 1.98, 1.99], "surface Ni": [2.37]}, "height_over_the_clean_face's_outermost_heavy_atom_ang": 2.1, "binding_energy_eV": {"r²SCAN": 72.92, "RPBE": 72.96, "PBEsol": 72.86}, "shifts": [{"from": "the substrate's own line", "eV": {"r²SCAN": 0.5, "RPBE": 0.49, "PBEsol": 0.4}, "initial-state_part_in_r²SCAN_eV": -0.07, "final-state_part_in_r²SCAN_eV": 0.57}, {"from": "free Al(NMe2)3's Al bonded to 3 N", "eV": {"r²SCAN": -0.93, "RPBE": -1.02, "PBEsol": -0.89}, "initial-state_part_in_r²SCAN_eV": 1.52, "final-state_part_in_r²SCAN_eV": -2.45}], "in_r²SCAN": {"bader_charge_without_and_with_the_hole_e": [2.28, 1.86], "species'_gain_of_bader_electrons_with_the_hole": 1.19, "correction_for_the_hole's_images_already_included_eV": -0.03}}, {"line": "N 1s", "atom": "N2", "which_is": "N in Al(NMe2)3, bonded to 2 C and Al, and to Al of the surface", "atoms_like_it_with_itself": 2, "bond_lengths_ang": {"C": [1.47, 1.48], "Al": [1.99], "surface Al": [2.04]}, "height_over_the_clean_face's_outermost_heavy_atom_ang": 2.4, "binding_energy_eV": {"r²SCAN": 398.49, "RPBE": 398.52, "PBEsol": 398.66}, "shifts": [{"from": "free Al(NMe2)3's N bonded to 2 C and Al", "eV": {"r²SCAN": -0.12, "RPBE": -0.23, "PBEsol": -0.12}, "initial-state_part_in_r²SCAN_eV": 2.07, "final-state_part_in_r²SCAN_eV": -2.19}], "in_r²SCAN": {"bader_charge_without_and_with_the_hole_e": [-1.57, -1.35], "species'_gain_of_bader_electrons_with_the_hole": 0.42, "correction_for_the_hole's_images_already_included_eV": -0.05}}, {"line": "C 1s", "atom": "C3", "which_is": "C in Al(NMe2)3, bonded to 3 H and N", "atoms_like_it_with_itself": 1, "bond_lengths_ang": {"H": [1.1, 1.1, 1.1], "N": [1.44]}, "height_over_the_clean_face's_outermost_heavy_atom_ang": 3.3, "doubt": "With a hole in every cell the work function is under 2 eV, so the species probably draws too many electrons. In one such test, putting the holes twice as far apart cut those by 30%, and the line by 0.11 eV.", "binding_energy_eV": {"r²SCAN": 285.04, "RPBE": 285.05, "PBEsol": 285.01}, "shifts": [{"from": "free Al(NMe2)3's C bonded to 3 H and N", "eV": {"r²SCAN": -1.18, "RPBE": -1.3, "PBEsol": -1.21}, "initial-state_part_in_r²SCAN_eV": 0.65, "final-state_part_in_r²SCAN_eV": -1.83}], "in_r²SCAN": {"bader_charge_without_and_with_the_hole_e": [0.39, -0.74], "species'_gain_of_bader_electrons_with_the_hole": 0.4, "correction_for_the_hole's_images_already_included_eV": -0.13}}, {"line": "C 1s", "atom": "C4", "which_is": "C in Al(NMe2)3, bonded to 3 H and N", "atoms_like_it_with_itself": 5, "bond_lengths_ang": {"H": [1.09, 1.09, 1.1], "N": [1.48]}, "height_over_the_clean_face's_outermost_heavy_atom_ang": 3.0, "binding_energy_eV": {"r²SCAN": 285.38, "RPBE": 285.39, "PBEsol": 285.35}, "shifts": [{"from": "free Al(NMe2)3's C bonded to 3 H and N", "eV": {"r²SCAN": -0.84, "RPBE": -0.97, "PBEsol": -0.87}, "initial-state_part_in_r²SCAN_eV": 1.17, "final-state_part_in_r²SCAN_eV": -2.01}], "in_r²SCAN": {"bader_charge_without_and_with_the_hole_e": [0.28, -0.8], "species'_gain_of_bader_electrons_with_the_hole": 0.41, "range_of_the_like_atoms'_initial-state_shifts_from_this_one_eV": [-0.14, 0.16], "correction_for_the_hole's_images_already_included_eV": -0.07}}, {"line": "N 1s", "atom": "N5", "which_is": "N in Al(NMe2)3, bonded to 2 C and Al", "atoms_like_it_with_itself": 1, "bond_lengths_ang": {"C": [1.44, 1.44], "Al": [1.81]}, "height_over_the_clean_face's_outermost_heavy_atom_ang": 3.4, "doubt": "With a hole in every cell the work function is under 2 eV, so the species probably draws too many electrons. In one such test, putting the holes twice as far apart cut those by 30%, and the line by 0.11 eV.", "binding_energy_eV": {"r²SCAN": 397.56, "RPBE": 397.6, "PBEsol": 397.73}, "shifts": [{"from": "free Al(NMe2)3's N bonded to 2 C and Al", "eV": {"r²SCAN": -1.05, "RPBE": -1.16, "PBEsol": -1.05}, "initial-state_part_in_r²SCAN_eV": 0.54, "final-state_part_in_r²SCAN_eV": -1.59}], "in_r²SCAN": {"bader_charge_without_and_with_the_hole_e": [-1.49, -1.28], "species'_gain_of_bader_electrons_with_the_hole": 0.45, "correction_for_the_hole's_images_already_included_eV": -0.17}}, {"line": "Ni 2p3/2", "atom": "Ni6", "which_is": "surface Ni bonded to 6 Al and 4 Ni, and to Al of the species", "atoms_like_it_with_itself": 1, "bond_lengths_ang": {"Al": [2.39, 2.39, 2.47, 2.47, 2.54, 2.54], "Ni": [2.75, 2.75, 2.85, 2.91], "species Al": [2.37]}, "height_over_the_clean_face's_outermost_heavy_atom_ang": -0.2, "binding_energy_eV": {"r²SCAN": 853.11, "RPBE": 853.07, "PBEsol": 853.05}, "shifts": [{"from": "the substrate's own line", "eV": {"r²SCAN": 0.24, "RPBE": 0.2, "PBEsol": 0.17}, "initial-state_part_in_r²SCAN_eV": 0.18, "final-state_part_in_r²SCAN_eV": 0.06}], "in_r²SCAN": {"bader_charge_without_and_with_the_hole_e": [-2.35, -1.6], "correction_for_the_hole's_images_already_included_eV": 0.0}}, {"line": "Al 2p3/2", "atom": "Al7", "which_is": "surface Al bonded to 6 Ni and 2 Al, and to N of the species", "atoms_like_it_with_itself": 2, "bond_lengths_ang": {"Ni": [2.53, 2.53, 2.54, 2.54, 2.8, 2.81], "Al": [2.89, 2.9], "species N": [2.04]}, "height_over_the_clean_face's_outermost_heavy_atom_ang": 0.3, "binding_energy_eV": {"r²SCAN": 72.7, "RPBE": 72.75, "PBEsol": 72.73}, "shifts": [{"from": "the substrate's own line", "eV": {"r²SCAN": 0.28, "RPBE": 0.28, "PBEsol": 0.27}, "initial-state_part_in_r²SCAN_eV": 0.34, "final-state_part_in_r²SCAN_eV": -0.06}], "in_r²SCAN": {"bader_charge_without_and_with_the_hole_e": [1.79, 0.43], "correction_for_the_hole's_images_already_included_eV": 0.0}}], "agreement_of_the_functionals": {"shifts_whose_sign_they_agree_on": 8, "shifts_whose_sign_they_disagree_on": 0, "their_mean_span": "0.09 eV, or 15% of the shifts' mean size"}, "clean_face's_top_atoms'_binding_energies_in_r²SCAN_eV": ["Al bonded to 6 Ni and 4 Al, 0.0 Å deep: 72.25", "Ni bonded to 6 Al and 4 Ni, 0.2 Å deep: 852.50", "Al bonded to 8 Ni and 6 Al, 2.1 Å deep: 72.27", "Ni bonded to 8 Al and 6 Ni, 2.1 Å deep: 852.83"], "structure": {"about": "In Å, with z along the outward normal. The atoms with lines are numbered, and the rest of the species and the slab's nearest atoms follow.", "cell_ang": [[11.43, 0.0, 0.0], [-5.715, 8.082, 0.0], [0.0, 0.0, 22.0]], "atoms": ["Al1 0.00 0.00 0.00", "N2 1.01 1.70 0.22", "C3 -2.71 0.06 1.19", "C4 0.17 2.70 0.91", "N5 -1.28 -0.02 1.28", "Ni6 -0.36 0.01 -2.34", "Al7 1.11 -1.99 -1.80", "C 2.35 -1.67 0.87", "N 1.03 -1.68 0.22", "C 0.23 -2.72 0.90", "H 2.81 -2.67 0.82", "H 3.02 -0.97 0.37", "H 2.26 -1.39 1.93", "H -0.79 -2.74 0.51", "H 0.17 -2.52 1.98", "H 0.68 -3.71 0.74", "C 2.33 1.71 0.88", "H 2.76 2.72 0.84", "H 3.02 1.04 0.37", "H 2.24 1.41 1.93", "H 0.60 3.70 0.77", "H -0.84 2.71 0.51", "H 0.12 2.48 1.98", "C -0.85 -0.04 2.66", "H 0.24 -0.09 2.73", "H -1.25 -0.92 3.20", "H -1.18 0.85 3.22", "H -3.04 0.04 0.14", "H -3.12 0.98 1.64", "H -3.21 -0.79 1.69", "Al 1.10 2.02 -1.79", "Al 1.10 0.01 -4.23", "Al -1.78 0.01 -4.26", "Al -1.77 -2.01 -2.18", "Al -1.77 2.04 -2.18", "Ni -3.21 0.01 -2.33", "Ni 2.52 -4.02 -2.34", "Ni -0.32 -4.01 -2.35", "Ni 2.55 0.02 -2.38", "Ni -0.31 -2.00 -4.22", "Ni -0.31 2.02 -4.22", "Ni 2.50 -2.01 -4.23", "Al 3.97 -2.02 -2.18", "Al 3.97 2.05 -2.18", "Al 1.10 -4.03 -4.24", "Ni -0.32 4.04 -2.35", "Al 1.09 -6.04 -2.14", "Ni 2.51 4.04 -2.34", "Al 1.09 6.06 -2.14"]}, "run_times": ["the ground state of a slab in VASP, in PBEsol and then RPBE and then r²SCAN (92 atoms): 1,248 s on 16 vCPUs (Intel Xeon).", "a core hole of a slab in VASP, in PBEsol and then RPBE and then r²SCAN, 7 runs (92 atoms): 1,018 to 1,405 s each on 16 vCPUs (AMD EPYC)."]}